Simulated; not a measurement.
{"material": "amorphous Be₁O₀.₆₁N₀.₂₆ on monolayer WSe₂", "family": "amorphous insulators on monolayer channels", "design": {"channel": "WSe2", "host": "Be", "guest": null, "share": 0.1, "nitrogen": 0.3}, "what": "one periodic stack of amorphous Be₁O₀.₆₁N₀.₂₆ and monolayer WSe₂, with two interfaces", "formula": "Be103W12H8N28O65Se24", "method": "A stack is periodic, with one perfect trigonal prismatic sheet of 12 formula units between the two faces of a film of the insulator. The film was melted and quenched alone by the learned potential PET-MAD, with every mass set to 25 u, and four hydrogens on each face, which extra anions balance (two H₂O in an oxide). Restraints kept it within 21 Å, the anions apart, and each hydrogen on an anion near its face. That potential, with D3's dispersion, laid the sheet on the film and set the stack's height. Then r²SCAN+rVV10 relaxed its atoms for up to about eight steps at Γ, and r²SCAN at one other k-point lined up the sheet and the film's middle by the potentials at their atoms. The insulator's edges are medians over 6 cells of the glass alone, which PET-MAD quenched and r²SCAN relaxed. They are from PBE0 with 1/ε∞ of exact exchange, in one snapshot of PET-MAD's zero-point and 300 K vibrations. The sheet is cut from the 2H crystal, as r²SCAN+rVV10 relaxes that. Its edges are the free sheet's in HSE06, each moved as spin–orbit coupling moves r²SCAN's. The code is our DFT code, but for the crystal, the spin–orbit shifts and the glass's ε∞, which are VASP's.", "check_against_measurements": {"summary": "This method failed its check, against 20 barriers for holes by photoemission on MoS₂ and WS₂ of one or more layers. A change of insulator was 1.31 eV off (root mean square), where 0.5 was allowed and predicting no change gives 1.28. The values were 1.0 eV off, and the worst, one each of TiO₂ and ZnO, 2.5 eV. Three changes of channel on silica were 0.95 eV off, against 0.57. Six conduction edges by internal photoemission were from 0.4 eV too low to 1.4 eV too high. These figures are from before hydrogen was tethered to the anions in the melt. The channel's gap, which the barrier for electrons subtracts, is unchecked, as are the density, the permittivity and the bonds.", "properties": {}}, "caveats": ["The barriers rest on the dipoles of the film's faces, which the potential and the assumed amount of hydrogen set, and the standard errors leave that out. The potential feels no long-range field, and nothing keeps a film unpolarised. So a stack's barriers are for the film's middle, between faces whose own can differ by 2 eV. An insulator that is grown on a sheet may meet it quite differently, and its screening of the sheet's gap isn't included.", "A stack has a gap if r²SCAN gives it over 0.3 eV at its one k-point. The others are averaged in, and the mean is unsound if they are the majority.", "By our own rule, a cell is partly crystallised if its cations' strongest Bragg peak is over half a perfect crystal's. Glassy ones have 0.15 to 0.4 of it, and some lie between.", "The hybrid's gaps of these glasses can miss those of real films by about 2 eV either way. Silica's is 9.9 eV against a measured 8.9 (Afanas'ev and Stesmans, 2000).", "The quick quench leaves defects in some films, such as molecules of water, or silicon with under four anions."], "this_stack": {"electron_barrier_ev": 2.494, "hole_barrier_ev": 2.328, "r2scan_gap_at_one_k_point_ev": 1.771}, "mean_of_all_stacks": {"electron_barrier_ev": 3.007, "hole_barrier_ev": 1.815, "percent_with_a_gap": 100.0}, "partly_crystallised": false, "strongest_bragg_peak_of_the_cations": 0.112, "closest_pair_across_without_hydrogen": {"atoms": "Se–O", "angstrom": 3.15}, "hydrogens_on_no_anion": 0, "oxygens_with_two_or_more_hydrogens": 0, "quench_ps": 15.3, "structure_from_learned_potential": {"lattice_angstrom": [[11.424, 0.0, 0.0], [-5.712, 9.894, 0.0], [0.0, 0.0, 26.177]], "sites_fractional": [["W", 0.1514, 0.659, 0.0628], ["Se", 0.8184, 0.326, 0.9997], ["Se", 0.8184, 0.3264, 0.1269], ["W", 0.3204, 0.9933, 0.0622], ["Se", 0.9845, 0.6586, 0.9992], ["Se", 0.9852, 0.6599, 0.1264], ["W", 0.1505, 0.1612, 0.0629], ["Se", 0.8162, 0.825, 0.0], ["Se", 0.8193, 0.8267, 0.1272], ["W", 0.3181, 0.4935, 0.0644], ["Se", 0.9838, 0.1592, 0.9993], ["Se", 0.9847, 0.16, 0.127], ["W", 0.4852, 0.8266, 0.0638], ["Se", 0.1527, 0.4922, 0.9997], ["Se", 0.1507, 0.4933, 0.1272], ["W", 0.4865, 0.3266, 0.0638], ["Se", 0.1515, 0.9932, 0.9993], ["Se", 0.1517, 0.9941, 0.1238], ["W", 0.6514, 0.6597, 0.0642], ["Se", 0.3199, 0.3271, 0.0015], ["Se", 0.3182, 0.3258, 0.1272], ["W", 0.818, 0.9928, 0.0635], ["Se", 0.4845, 0.6591, 0.001], ["Se", 0.4848, 0.6605, 0.128], ["W", 0.6519, 0.1594, 0.0635], ["Se", 0.3194, 0.8255, 0.9991], ["Se", 0.3171, 0.8261, 0.1261], ["W", 0.8183, 0.4928, 0.0632], ["Se", 0.487, 0.161, 0.9995], ["Se", 0.4844, 0.1583, 0.127], ["W", 0.9831, 0.8246, 0.0625], ["Se", 0.6517, 0.494, 1.0], ["Se", 0.6525, 0.493, 0.1274], ["W", 0.985, 0.3261, 0.0633], ["Se", 0.6517, 0.9926, 0.0], ["Se", 0.6516, 0.993, 0.1276], ["O", 0.7458, 0.6795, 0.8219], ["O", 0.28, 0.5461, 0.6426], ["Be", 0.7607, 0.2701, 0.7901], ["N", 0.3204, 0.417, 0.8809], ["O", 0.3233, 0.7903, 0.6138], ["O", 0.7955, 0.1795, 0.3795], ["N", 0.0037, 0.905, 0.8087], ["O", 0.1662, 0.3408, 0.5946], ["Be", 0.0496, 0.6429, 0.762], ["Be", 0.7529, 0.288, 0.3891], ["Be", 0.1523, 0.481, 0.5956], ["N", 0.1734, 0.5806, 0.5479], ["Be", 0.8912, 0.7419, 0.7987], ["Be", 0.1255, 0.951, 0.4301], ["N", 0.0979, 0.3152, 0.7027], ["O", 0.6855, 0.0504, 0.6196], ["O", 0.1602, 0.8815, 0.2294], ["O", 0.6125, 0.4501, 0.4066], ["Be", 0.8065, 0.5714, 0.6192], ["O", 0.5928, 0.2084, 0.409], ["Be", 0.7666, 0.5008, 0.426], ["Be", 0.7981, 0.7748, 0.5516], ["O", 0.7383, 0.1901, 0.4843], ["Be", 0.6297, 0.8281, 0.571], ["O", 0.9599, 0.6239, 0.6408], ["Be", 0.7639, 0.5199, 0.7669], ["N", 0.1524, 0.8284, 0.5675], ["O", 0.838, 0.0319, 0.8133], ["Be", 0.5187, 0.1439, 0.3514], ["N", 0.5004, 0.2903, 0.6489], ["Be", 0.4271, 0.6499, 0.4232], ["N", 0.6984, 0.366, 0.785], ["Be", 0.1585, 0.2481, 0.5478], ["O", 0.0105, 0.9101, 0.6381], ["Be", 0.7516, 0.9698, 0.8622], ["O", 0.464, 0.4921, 0.8036], ["Be", 0.8301, 0.5231, 0.3396], ["Be", 0.4108, 0.128, 0.6343], ["Be", 0.1401, 0.0089, 0.6761], ["Be", 0.4601, 0.3769, 0.5345], ["Be", 0.865, 0.3367, 0.4869], ["Be", 0.0013, 0.3589, 0.7359], ["Be", 0.0699, 0.7018, 0.3434], ["Be", 0.0384, 0.2841, 0.6409], ["O", 0.4006, 0.7355, 0.3835], ["O", 0.288, 0.0399, 0.6707], ["O", 0.5434, 0.7241, 0.268], ["Be", 0.3816, 0.4753, 0.7536], ["Be", 0.5822, 0.0542, 0.7378], ["Be", 0.5094, 0.2884, 0.4123], ["O", 0.9267, 0.6757, 0.3285], ["O", 0.8999, 0.8597, 0.5083], ["O", 0.5695, 0.6801, 0.8878], ["Be", 0.8022, 0.0244, 0.6137], ["Be", 0.1439, 0.394, 0.4521], ["Be", 0.7151, 0.7394, 0.8694], ["O", 0.6091, 0.9413, 0.8735], ["Be", 0.5406, 0.2915, 0.7998], ["Be", 0.8558, 0.8709, 0.6495], ["Be", 0.2839, 0.6705, 0.5047], ["Be", 0.7125, 0.1064, 0.3322], ["Be", 0.0141, 0.5373, 0.6682], ["O", 0.069, 0.8034, 0.4564], ["Be", 0.2747, 0.9306, 0.3501], ["Be", 0.5337, 0.643, 0.496], ["N", 0.2028, 0.7365, 0.7854], ["Be", 0.899, 0.4347, 0.5949], ["Be", 0.0097, 0.142, 0.6974], ["Be", 0.3477, 0.498, 0.3476], ["O", 0.6987, 0.0006, 0.7231], ["Be", 0.0871, 0.8659, 0.2809], ["Be", 0.4755, 0.7952, 0.2484], ["O", 0.4263, 0.9768, 0.3538], ["O", 0.04, 0.2113, 0.4017], ["Be", 0.0155, 0.7693, 0.6031], ["N", 0.6593, 0.1953, 0.6952], ["Be", 0.5485, 0.0053, 0.838], ["Be", 0.2547, 0.1847, 0.4834], ["Be", 0.1615, 0.8188, 0.5079], ["O", 0.6482, 0.1085, 0.7977], ["O", 0.861, 0.8315, 0.4166], ["Be", 0.904, 0.951, 0.8325], ["O", 0.3514, 0.3634, 0.7151], ["O", 0.8176, 0.8886, 0.8823], ["Be", 0.3633, 0.0639, 0.726], ["O", 0.4468, 0.4628, 0.5902], ["Be", 0.996, 0.4971, 0.4111], ["O", 0.0057, 0.4202, 0.6262], ["Be", 0.9058, 0.7621, 0.4603], ["Be", 0.3138, 0.9172, 0.5934], ["Be", 0.5739, 0.0198, 0.5781], ["Be", 0.2105, 0.6192, 0.7564], ["N", 0.2071, 0.0027, 0.378], ["Be", 0.6216, 0.6214, 0.7826], ["N", 0.4633, 0.4731, 0.3219], ["Be", 0.6252, 0.2767, 0.7343], ["Be", 0.074, 0.171, 0.4562], ["Be", 0.5392, 0.4293, 0.626], ["O", 0.5789, 0.3367, 0.5368], ["Be", 0.1178, 0.0074, 0.7683], ["N", 0.2858, 0.4542, 0.4065], ["O", 0.1837, 0.8196, 0.3093], ["O", 0.4272, 0.696, 0.4844], ["O", 0.8834, 0.2628, 0.7695], ["Be", 0.5233, 0.9879, 0.2955], ["O", 0.0736, 0.094, 0.5609], ["O", 0.3633, 0.2488, 0.4348], ["N", 0.1865, 0.3018, 0.4884], ["N", 0.618, 0.9396, 0.5335], ["Be", 0.3849, 0.7027, 0.6269], ["Be", 0.4619, 0.8892, 0.3909], ["Be", 0.5673, 0.5299, 0.4399], ["Be", 0.3998, 0.3655, 0.842], ["Be", 0.6184, 0.1149, 0.4458], ["N", 0.7148, 0.7415, 0.3313], ["Be", 0.1182, 0.0403, 0.3408], ["Be", 0.1969, 0.4847, 0.6981], ["O", 0.8548, 0.0548, 0.4613], ["Be", 0.3114, 0.4412, 0.6141], ["O", 0.5414, 0.9592, 0.4396], ["Be", 0.7408, 0.0529, 0.4978], ["N", 0.8747, 0.4476, 0.533], ["Be", 0.68, 0.8519, 0.7273], ["Be", 0.1519, 0.7338, 0.4347], ["Be", 0.5716, 0.6262, 0.3022], ["Be", 0.252, 0.6401, 0.3642], ["Be", 0.5664, 0.6231, 0.5956], ["N", 0.0718, 0.528, 0.7231], ["Be", 0.7171, 0.7541, 0.3922], ["Be", 0.5194, 0.867, 0.4869], ["Be", 0.0398, 0.498, 0.5137], ["N", 0.843, 0.448, 0.3903], ["Be", 0.8893, 0.1534, 0.4134], ["Be", 0.3527, 0.0689, 0.825], ["O", 0.9154, 0.6373, 0.7707], ["O", 0.7639, 0.8038, 0.6945], ["O", 0.3912, 0.9539, 0.8379], ["N", 0.1091, 0.0917, 0.7202], ["N", 0.4255, 0.232, 0.8447], ["O", 0.586, 0.6707, 0.4292], ["Be", 0.3038, 0.895, 0.7729], ["Be", 0.3033, 0.1629, 0.3839], ["Be", 0.5755, 0.4369, 0.3432], ["Be", 0.0087, 0.042, 0.6109], ["Be", 0.708, 0.098, 0.675], ["Be", 0.1784, 0.3001, 0.3791], ["O", 0.4684, 0.2253, 0.7459], ["O", 0.6367, 0.6951, 0.5411], ["Be", 0.7878, 0.0993, 0.7753], ["Be", 0.4528, 0.1872, 0.5502], ["O", 0.8582, 0.6731, 0.5694], ["Be", 0.6961, 0.6472, 0.691], ["O", 0.2186, 0.2174, 0.3408], ["O", 0.6668, 0.578, 0.6357], ["O", 0.6479, 0.9597, 0.3158], ["N", 0.3906, 0.6981, 0.841], ["O", 0.258, 0.0115, 0.7766], ["N", 0.1019, 0.0486, 0.4652], ["Be", 0.4373, 0.6875, 0.7837], ["Be", 0.638, 0.2801, 0.6507], ["O", 0.6937, 0.4436, 0.3086], ["Be", 0.4413, 0.3018, 0.7028], ["N", 0.1201, 0.6398, 0.3865], ["O", 0.2556, 0.7768, 0.4786], ["O", 0.5248, 0.7281, 0.6135], ["O", 0.4263, 0.9682, 0.7353], ["Be", 0.8579, 0.583, 0.5227], ["Be", 0.4271, 0.5799, 0.8622], ["N", 0.9398, 0.1144, 0.6426], ["N", 0.0162, 0.4183, 0.4602], ["Be", 0.0419, 0.9893, 0.5201], ["Be", 0.3292, 0.3862, 0.4551], ["Be", 0.5245, 0.7854, 0.8736], ["Be", 0.7156, 0.3698, 0.5553], ["Be", 0.9016, 0.9459, 0.4584], ["O", 0.7921, 0.8835, 0.5961], ["N", 0.451, 0.0653, 0.5831], ["O", 0.316, 0.5686, 0.7469], ["O", 0.5802, 0.7362, 0.7629], ["Be", 0.274, 0.8588, 0.2556], ["Be", 0.1959, 0.7138, 0.5792], ["Be", 0.1992, 0.2566, 0.7169], ["N", 0.4209, 0.8901, 0.251], ["O", 0.813, 0.6044, 0.4697], ["O", 0.3394, 0.2215, 0.5349], ["Be", 0.6563, 0.8327, 0.3062], ["O", 0.4496, 0.2429, 0.3485], ["O", 0.0091, 0.9274, 0.3064], ["O", 0.6642, 0.5568, 0.7366], ["Be", 0.3086, 0.7741, 0.8317], ["N", 0.2482, 0.5416, 0.3156], ["O", 0.6209, 0.158, 0.309], ["Be", 0.3707, 0.3135, 0.3231], ["O", 0.4715, 0.4778, 0.487], ["Be", 0.8756, 0.7868, 0.3272], ["O", 0.7529, 0.396, 0.6147], ["H", 0.1529, 0.4656, 0.3087], ["H", 0.1598, 0.9243, 0.1976], ["H", 0.2874, 0.5842, 0.2813], ["H", 0.672, 0.3525, 0.2986], ["H", 0.0582, 0.8921, 0.8368], ["H", 0.3114, 0.3893, 0.9181], ["H", 0.4589, 0.2365, 0.8812], ["H", 0.2255, 0.3916, 0.8696]]}, "structure_after_r2scan": {"lattice_angstrom": [[11.424, 0.0, 0.0], [-5.712, 9.894, 0.0], [0.0, 0.0, 26.177]], "sites_fractional": [["W", 0.0582, 0.5867, 0.0639], ["Se", 0.7243, 0.2525, 0.0005], ["Se", 0.725, 0.2533, 0.1282], ["W", 0.2257, 0.9201, 0.0641], ["Se", 0.8913, 0.586, 0.0001], ["Se", 0.8919, 0.5863, 0.1281], ["W", 0.0575, 0.0874, 0.0639], ["Se", 0.7248, 0.7522, 0.0006], ["Se", 0.7254, 0.7532, 0.1284], ["W", 0.2249, 0.4202, 0.0646], ["Se", 0.8908, 0.0866, 0.9999], ["Se", 0.8913, 0.0867, 0.128], ["W", 0.3918, 0.7536, 0.0648], ["Se", 0.0586, 0.4197, 0.0004], ["Se", 0.0578, 0.4201, 0.128], ["W", 0.3917, 0.2525, 0.0644], ["Se", 0.0578, 0.9197, 0.0003], ["Se", 0.0573, 0.9207, 0.1265], ["W", 0.5585, 0.5868, 0.0647], ["Se", 0.2249, 0.2532, 0.0009], ["Se", 0.2248, 0.2529, 0.1281], ["W", 0.7254, 0.9195, 0.0641], ["Se", 0.3921, 0.5876, 0.0012], ["Se", 0.3916, 0.5866, 0.1286], ["W", 0.558, 0.0862, 0.0646], ["Se", 0.2258, 0.7535, 0.0003], ["Se", 0.2247, 0.7529, 0.1279], ["W", 0.7251, 0.4198, 0.0642], ["Se", 0.3923, 0.0865, 0.0003], ["Se", 0.3914, 0.0859, 0.1286], ["W", 0.8907, 0.7518, 0.064], ["Se", 0.5582, 0.4203, 0.0005], ["Se", 0.5585, 0.4195, 0.1282], ["W", 0.8913, 0.2529, 0.0642], ["Se", 0.5579, 0.9194, 0.0008], ["Se", 0.5595, 0.9199, 0.1283], ["O", 0.7585, 0.69, 0.8243], ["O", 0.2961, 0.559, 0.6429], ["Be", 0.7743, 0.2813, 0.7893], ["N", 0.3464, 0.4323, 0.8843], ["O", 0.3401, 0.8029, 0.6136], ["O", 0.8148, 0.1952, 0.3748], ["N", 0.0176, 0.9153, 0.8094], ["O", 0.1837, 0.3524, 0.5948], ["Be", 0.0656, 0.6542, 0.7634], ["Be", 0.7725, 0.3035, 0.3865], ["Be", 0.1696, 0.4942, 0.5962], ["N", 0.1898, 0.5929, 0.5483], ["Be", 0.9043, 0.7519, 0.8004], ["Be", 0.1508, 0.9694, 0.4288], ["N", 0.1125, 0.3269, 0.7026], ["O", 0.703, 0.0636, 0.6189], ["O", 0.1344, 0.8455, 0.2349], ["O", 0.6338, 0.4679, 0.4057], ["Be", 0.826, 0.5877, 0.6188], ["O", 0.6123, 0.2254, 0.4078], ["Be", 0.7887, 0.5174, 0.4226], ["Be", 0.8155, 0.7872, 0.5497], ["O", 0.756, 0.2016, 0.4819], ["Be", 0.6474, 0.8414, 0.5701], ["O", 0.9774, 0.6415, 0.6415], ["Be", 0.7802, 0.5307, 0.7664], ["N", 0.1701, 0.8436, 0.5676], ["O", 0.8533, 0.0426, 0.8139], ["Be", 0.5392, 0.1633, 0.35], ["N", 0.5185, 0.3035, 0.648], ["Be", 0.4395, 0.6585, 0.4232], ["N", 0.7111, 0.3763, 0.7843], ["Be", 0.1753, 0.2611, 0.5475], ["O", 0.0278, 0.9226, 0.6375], ["Be", 0.7694, 0.9841, 0.8635], ["O", 0.481, 0.4957, 0.8005], ["Be", 0.8572, 0.535, 0.3336], ["Be", 0.4312, 0.1403, 0.6348], ["Be", 0.1576, 0.0215, 0.676], ["Be", 0.4758, 0.3896, 0.5345], ["Be", 0.8808, 0.3479, 0.4865], ["Be", 0.0153, 0.37, 0.7361], ["Be", 0.1008, 0.7036, 0.3422], ["Be", 0.0544, 0.2951, 0.641], ["O", 0.4241, 0.7505, 0.3825], ["O", 0.3059, 0.0529, 0.6708], ["O", 0.5523, 0.7409, 0.2666], ["Be", 0.3989, 0.4857, 0.7518], ["Be", 0.5961, 0.0655, 0.7387], ["Be", 0.53, 0.3067, 0.4112], ["O", 0.9687, 0.6728, 0.3155], ["O", 0.9141, 0.8708, 0.5038], ["O", 0.5844, 0.6961, 0.8929], ["Be", 0.8203, 0.0386, 0.6122], ["Be", 0.1609, 0.4082, 0.4522], ["Be", 0.729, 0.7511, 0.8721], ["O", 0.6276, 0.9578, 0.8749], ["Be", 0.553, 0.3051, 0.7989], ["Be", 0.8729, 0.8878, 0.6496], ["Be", 0.3017, 0.6847, 0.5059], ["Be", 0.7301, 0.1275, 0.3269], ["Be", 0.0286, 0.5516, 0.6687], ["O", 0.0924, 0.8219, 0.4553], ["Be", 0.2998, 0.9491, 0.3499], ["Be", 0.5488, 0.6559, 0.4964], ["N", 0.219, 0.7471, 0.7869], ["Be", 0.9139, 0.4419, 0.5942], ["Be", 0.0253, 0.1533, 0.6972], ["Be", 0.368, 0.5159, 0.3466], ["O", 0.7123, 0.0109, 0.7235], ["Be", 0.0584, 0.822, 0.2896], ["Be", 0.4843, 0.8147, 0.2485], ["O", 0.452, 0.9963, 0.3523], ["O", 0.0597, 0.2317, 0.4006], ["Be", 0.0354, 0.7868, 0.6044], ["N", 0.6718, 0.2049, 0.6951], ["Be", 0.5647, 0.0192, 0.8391], ["Be", 0.2719, 0.2006, 0.4824], ["Be", 0.1827, 0.8364, 0.5083], ["O", 0.6627, 0.1193, 0.798], ["O", 0.8813, 0.8451, 0.4095], ["Be", 0.9184, 0.9609, 0.8338], ["O", 0.3661, 0.3768, 0.711], ["O", 0.8329, 0.9011, 0.8841], ["Be", 0.3783, 0.0757, 0.727], ["O", 0.4638, 0.4761, 0.5905], ["Be", 0.015, 0.5094, 0.4112], ["O", 0.0221, 0.4329, 0.6262], ["Be", 0.9287, 0.7763, 0.4581], ["Be", 0.3324, 0.9306, 0.593], ["Be", 0.5921, 0.0329, 0.5771], ["Be", 0.2267, 0.6298, 0.7576], ["N", 0.2368, 0.0252, 0.3783], ["Be", 0.637, 0.6308, 0.7834], ["N", 0.4851, 0.4934, 0.321], ["Be", 0.6368, 0.2874, 0.7335], ["Be", 0.0927, 0.1886, 0.4542], ["Be", 0.5583, 0.4436, 0.6258], ["O", 0.596, 0.3524, 0.5369], ["Be", 0.1319, 0.0175, 0.7688], ["N", 0.3068, 0.4739, 0.4064], ["O", 0.2095, 0.8335, 0.3141], ["O", 0.4425, 0.708, 0.4843], ["O", 0.8975, 0.2736, 0.7698], ["Be", 0.5348, 0.0078, 0.2923], ["O", 0.0883, 0.1053, 0.5587], ["O", 0.3827, 0.2684, 0.4338], ["N", 0.2048, 0.3153, 0.4877], ["N", 0.6359, 0.9518, 0.532], ["Be", 0.402, 0.7152, 0.6267], ["Be", 0.4838, 0.9049, 0.3889], ["Be", 0.5877, 0.5432, 0.4413], ["Be", 0.4198, 0.3805, 0.8419], ["Be", 0.633, 0.1296, 0.4451], ["N", 0.7254, 0.7686, 0.3326], ["Be", 0.1432, 0.0512, 0.3398], ["Be", 0.2118, 0.4964, 0.6984], ["O", 0.8682, 0.0639, 0.4561], ["Be", 0.3285, 0.4529, 0.6155], ["O", 0.5577, 0.9738, 0.4388], ["Be", 0.7559, 0.0624, 0.4943], ["N", 0.8897, 0.4579, 0.5325], ["Be", 0.6934, 0.8625, 0.7282], ["Be", 0.1754, 0.7494, 0.4357], ["Be", 0.5871, 0.6481, 0.3015], ["Be", 0.2742, 0.6521, 0.3651], ["Be", 0.5841, 0.6365, 0.5953], ["N", 0.0881, 0.5407, 0.7233], ["Be", 0.7219, 0.7658, 0.3935], ["Be", 0.5332, 0.8797, 0.4862], ["Be", 0.0558, 0.5088, 0.514], ["N", 0.8647, 0.4635, 0.3876], ["Be", 0.9068, 0.169, 0.41], ["Be", 0.3676, 0.0798, 0.8261], ["O", 0.9309, 0.6483, 0.7724], ["O", 0.7795, 0.8185, 0.6942], ["O", 0.4073, 0.9658, 0.8396], ["N", 0.125, 0.1034, 0.7202], ["N", 0.44, 0.2435, 0.8448], ["O", 0.6035, 0.6835, 0.4312], ["Be", 0.317, 0.9045, 0.773], ["Be", 0.3255, 0.1849, 0.3825], ["Be", 0.5966, 0.4542, 0.3418], ["Be", 0.0259, 0.0531, 0.6093], ["Be", 0.7183, 0.1056, 0.675], ["Be", 0.1979, 0.3192, 0.3775], ["O", 0.4801, 0.2372, 0.7451], ["O", 0.6537, 0.7073, 0.5405], ["Be", 0.8023, 0.1102, 0.776], ["Be", 0.4696, 0.2008, 0.5505], ["O", 0.8744, 0.6854, 0.5675], ["Be", 0.7152, 0.6625, 0.6908], ["O", 0.241, 0.2367, 0.3402], ["O", 0.6854, 0.593, 0.6352], ["O", 0.6634, 0.9824, 0.3086], ["N", 0.4064, 0.7103, 0.8444], ["O", 0.2722, 0.0215, 0.7774], ["N", 0.1145, 0.0622, 0.462], ["Be", 0.4523, 0.6935, 0.787], ["Be", 0.6558, 0.2928, 0.6506], ["O", 0.7136, 0.4618, 0.307], ["Be", 0.4528, 0.3103, 0.7008], ["N", 0.1445, 0.65, 0.3897], ["O", 0.2776, 0.7945, 0.4802], ["O", 0.5422, 0.7414, 0.6129], ["O", 0.4406, 0.9796, 0.7364], ["Be", 0.8739, 0.5945, 0.5216], ["Be", 0.4387, 0.5988, 0.8718], ["N", 0.9582, 0.1252, 0.6416], ["N", 0.0322, 0.429, 0.4606], ["Be", 0.0555, 0.0018, 0.5175], ["Be", 0.3485, 0.4011, 0.4543], ["Be", 0.5426, 0.8028, 0.8762], ["Be", 0.7316, 0.3835, 0.5557], ["Be", 0.9261, 0.9641, 0.4539], ["O", 0.8111, 0.8972, 0.5946], ["N", 0.4697, 0.0787, 0.5826], ["O", 0.3307, 0.5776, 0.7487], ["O", 0.5947, 0.7463, 0.7643], ["Be", 0.2726, 0.8624, 0.2575], ["Be", 0.212, 0.7269, 0.5794], ["Be", 0.2142, 0.2687, 0.7164], ["N", 0.425, 0.9066, 0.2495], ["O", 0.836, 0.6198, 0.4673], ["O", 0.3558, 0.233, 0.5337], ["Be", 0.6654, 0.8523, 0.3034], ["O", 0.4718, 0.264, 0.3474], ["O", 0.0207, 0.9322, 0.3139], ["O", 0.6857, 0.5736, 0.7365], ["Be", 0.3257, 0.7881, 0.8333], ["N", 0.2646, 0.555, 0.3146], ["O", 0.6387, 0.1815, 0.3061], ["Be", 0.392, 0.3332, 0.3215], ["O", 0.4883, 0.4909, 0.4874], ["Be", 0.8864, 0.8495, 0.3436], ["O", 0.7707, 0.4092, 0.6147], ["H", 0.1679, 0.4804, 0.3082], ["H", 0.1128, 0.871, 0.2028], ["H", 0.303, 0.5957, 0.2799], ["H", 0.689, 0.3704, 0.2958], ["H", 0.0728, 0.9024, 0.8373], ["H", 0.3427, 0.3992, 0.9205], ["H", 0.4773, 0.2502, 0.8809], ["H", 0.2481, 0.3989, 0.875]]}, "definitions": "The barrier for holes is the channel's valence edge less the insulator's, and that for electrons is the insulator's conduction edge less the channel's. By our own rule, the glass's valence edge passes over one filled level for every 20 anions, which in oxides usually puts it 0.2 to 0.7 eV under the highest, and with nitrogen can put it further. Its conduction edge passes over up to as many empty levels that are spread over fewer than ten atoms.", "run_times": ["r²SCAN and HSE06 on the channel in our DFT code, 2 runs (3 to 12 atoms): 24 to 45 s each on 16 vCPUs (AMD EPYC, Intel Xeon).", "melt, quench and vibrations of the glass with PET-MAD, 6 runs (161 atoms): 1,662 to 3,516 s each on 4 vCPUs (AMD EPYC, Intel Xeon).", "r²SCAN relaxation of the glass in our DFT code, 6 runs (161 atoms): 75 to 212 s each on 16 vCPUs (AMD EPYC).", "levels of the glass in our DFT code, once with HSE06 and twice with dielectric-dependent PBE0, 6 runs (161 atoms): 147 to 275 s each on 16 vCPUs (AMD EPYC).", "melt and quench of the film with PET-MAD, 16 runs (204 atoms): 2,471 to 4,709 s each on 4 vCPUs (AMD EPYC, Intel Xeon).", "relaxation of the sheet on the film with PET-MAD and D3, 16 runs (240 atoms): 630 to 1,949 s each on 4 vCPUs (AMD EPYC, Intel Xeon).", "r²SCAN+rVV10 relaxation of the stack in our DFT code, 16 runs (240 atoms): 73 to 220 s each on 16 vCPUs (AMD EPYC, Intel Xeon)."]}